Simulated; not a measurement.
{"material": "amorphous C₆₂N₁₆Si₁₄H₈ at 2.370 g/cm³", "nominal_atomic_percent": {"C": 62.0, "H": 8.0, "N": 16.0, "Si": 14.0}, "how_its_cells_were_made": "Learned potentials (NEPs) cooled 6 melts of about 107 atoms (starting temperature 4000 K) at 35 K/ps, at the stated density. Of several coolings of each, the amorphous one of lowest energy was annealed by the learned potential PET-MAD. The amorphous ones were 5 from NEP89. VASP, in r²SCAN+rVV10 without spin, then relaxed each glass's atoms at 0 K. Springs hindered gas molecules from forming while it was hot. The density is an input. So fast a quench leaves far more dangling bonds than a real film has, and the composition may really crystallise or unmix.", "remarks": ["Some of these results are doubtful; see the notes after them."], "cell": "Number 1 of 5. One cell's values scatter about the glass's.", "atoms_in_the_cell": {"C": 67, "H": 9, "N": 17, "Si": 15}, "structure": {"method": "A learned potential's quench, last relaxed in r²SCAN+rVV10 by our DFT code.", "cubic_cell_side_angstrom": 10.106, "positions_angstrom": {"C": [[2.02, 6.12, 4.11], [4.73, 3.38, 7.0], [4.35, 3.28, 4.53], [6.65, 1.44, 0.02], [7.36, 1.03, 3.48], [8.37, 4.45, 2.2], [7.91, 6.49, 5.31], [1.89, 3.81, 4.78], [3.88, 3.2, 5.91], [7.13, 2.3, 1.1], [6.1, 3.76, 6.88], [9.29, 0.66, 4.82], [6.07, 5.31, 2.58], [7.8, 6.04, 4.02], [2.69, 4.91, 4.17], [5.33, 9.2, 7.37], [8.36, 6.49, 7.62], [5.51, 2.31, 2.76], [8.75, 0.49, 7.27], [0.56, 3.76, 4.35], [9.9, 1.23, 7.6], [6.88, 7.21, 5.99], [7.15, 7.23, 7.31], [6.74, 4.39, 7.94], [8.82, 1.88, 9.68], [8.44, 0.3, 5.89], [2.48, 3.05, 5.79], [0.16, 6.7, 5.66], [6.53, 0.57, 4.54], [4.26, 9.9, 5.23], [8.85, 4.67, 6.62], [7.61, 0.45, 8.04], [5.0, 8.78, 5.97], [1.82, 2.99, 8.05], [5.14, 0.85, 4.61], [6.4, 0.21, 7.16], [8.02, 4.97, 7.63], [7.08, 0.19, 5.76], [4.87, 2.12, 4.0], [4.68, 4.68, 2.45], [0.6, 0.67, 5.27], [3.69, 9.36, 3.95], [6.31, 3.63, 0.96], [2.27, 9.23, 3.91], [0.82, 2.93, 9.01], [10.02, 4.93, 4.01], [9.01, 6.13, 6.25], [6.7, 1.76, 2.44], [6.98, 4.57, 1.88], [3.96, 4.41, 3.76], [0.78, 7.65, 6.39], [0.67, 6.02, 4.58], [4.76, 8.76, 8.55], [5.04, 3.33, 1.77], [4.24, 3.64, 8.34], [8.62, 2.48, 0.89], [8.76, 0.99, 3.59], [7.68, 1.09, 9.29], [0.77, 1.38, 6.59], [9.88, 2.03, 8.79], [6.5, 6.33, 3.47], [1.71, 2.37, 6.79], [5.69, 7.39, 3.94], [1.46, 10.01, 4.63], [2.94, 3.63, 8.68], [8.74, 5.14, 3.39], [5.78, 7.84, 5.3]], "H": [[8.94, 3.76, 6.05], [10.09, 2.86, 4.45], [6.6, 3.68, 5.91], [6.66, 6.68, 9.8], [9.69, 4.89, 0.08], [5.81, 1.15, 7.19], [3.44, 0.21, 5.84], [0.8, 2.35, 2.67], [6.54, 7.63, 8.07]], "N": [[0.91, 7.54, 1.74], [7.5, 7.12, 0.04], [1.11, 8.48, 7.15], [3.52, 7.3, 2.06], [9.91, 8.42, 9.58], [9.21, 3.68, 1.45], [0.59, 0.23, 1.42], [8.51, 8.83, 2.03], [10.03, 5.78, 9.81], [2.27, 7.31, 9.35], [3.58, 0.1, 1.23], [2.48, 2.25, 0.97], [5.69, 8.76, 1.38], [2.06, 0.07, 9.13], [2.19, 5.13, 1.01], [4.71, 5.95, 9.92], [5.34, 1.17, 10.04]], "Si": [[9.83, 1.51, 2.17], [4.69, 8.34, 2.76], [3.75, 5.78, 1.33], [2.04, 0.59, 0.59], [1.99, 3.65, 0.15], [4.12, 1.82, 1.11], [5.58, 4.43, 9.38], [2.08, 7.57, 2.98], [1.34, 8.76, 8.85], [8.99, 6.99, 9.27], [7.26, 8.18, 1.3], [9.96, 8.81, 1.23], [1.26, 6.44, 0.45], [4.8, 9.63, 0.16], [3.9, 7.17, 9.01]]}}, "density": {"method": "It's an input.", "g_per_cm3": 2.37}, "pressure": {"method": "The static pressure at that density, in r²SCAN+rVV10 by our DFT code.", "known_error": "It was within 1.5 GPa of VASP's in 19 films. It depends on the quench, and isn't a prediction of a deposited film's stress.", "gpa": 5.4}, "thermal_conductivity": {"method": "Calculated by the harmonic theory of Allen and Feldman, in r²SCAN+rVV10 without spin, by our plane-wave PAW DFT code. That relaxed the cell's atoms again at its volume, to 0.003 eV/Å, and found its force constants by perturbation theory, at 500 eV and the k-point (¼, ¼, ¼). They were interpolated to 4×4×4 wavevectors. The long-ranged forces of the Born charges are left out in this cell, where the filled and empty levels at that k-point, which may be a defect's, lie within 0.5 eV, and the levels there are smeared by 0.05 eV. A mode's diffusivity sums its couplings to the others by the heat flux, and we gave that sum's delta function a Gaussian's standard deviation of 2.3 meV, which is four spacings of the lower half of the modes. The modes have Bose–Einstein statistics, and the structure is frozen at every temperature. Anharmonicity, the long free paths of sound waves, any electrons' heat and a film's interfaces are left out.", "known_error": "It failed its check, and can read far too low. For 17 films of silicon nitride, silicon and carbon at room temperature, it gave a median 0.7 of the measured value, and 0.4 to 1.0 for eight in ten. It told them apart no better than one constant does. Hydrogenated silicon came out at a third of the measured value, and a bulk diamond-like carbon at under a tenth. Three carbon films read 0.8 to 1.5 at room temperature, and 0.4 to 0.9 at 100 K.", "at_300_k_w_per_m_k": 1.24, "along_x_y_and_z_at_300_k_w_per_m_k": [1.49, 0.866, 1.35], "by_temperature_w_per_m_k": {"100 K": 0.408, "150 K": 0.674, "200 K": 0.902, "250 K": 1.09, "300 K": 1.24, "400 K": 1.45, "500 K": 1.58, "600 K": 1.67}}, "notes_on_the_results": {"remarks": ["1 of the 6 melts ended with crystallites or stacked layers, and is left out."]}, "run_times": ["r²SCAN+rVV10 relaxation, perturbation theory and Allen–Feldman sums in our DFT code (108 atoms): 455 s on 16 vCPUs (AMD EPYC)."]}